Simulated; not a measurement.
{"formula": "CuMg2GaSe4", "space_group": "I-42m", "property": "orbital make-up of the electronic states", "method": {"name": "r²SCAN, with Löwdin's projections of the states", "program": "our DFT code", "known_error": "In our tests on 61 crystals, our DFT code and VASP agreed within 0.05 eV on a centre and 1 point on a share nine times in ten, but another choice of orbitals often changes a share by 10 to 60% of itself, and typically moves a centre by 0.1 eV, or by 0.3 for an early metal's d and 0.7 for a metal's p."}, "notes": ["Our DFT code projects the states on free atoms' orbitals, made orthogonal by Löwdin's method, and our own script averages over energy, so counts and shares are approximate.", "A shell's centre is the mean energy of the middle 80% of its filled states, over all its element's atoms, and its marks are the means around their 10% and 90% points. Its count includes its share of the bonds, so a formally empty shell has one too.", "Energies are from the valence-band top, and states are counted down to −12 eV, or −17 for Ga 4s, Ga 4p and Se 4p. A shell may have gaps between its marks, so its centre is a mean and needn't be a level. Weight in a distant band can pull a mark far out, and the centre too.", "The shares of the highest filled and the lowest empty state are means over any states that are degenerate with them. Those within 0.3 eV can differ, since a flatter band nearby can outweigh that state.", "These states are calculated without spin–orbit coupling, which would split Se 4p.", "The remaining notes are on the crystal's structure and ground state.", "r²SCAN puts Cu's and Ag's filled d levels too high, so such a compound's gap is typically 0.6 to 1.1 eV too narrow, and can close."], "caution": "Some of these results are doubtful; see the notes after them.", "structure": {"cell": {"a": 5.779, "c": 11.509}, "sites": [["Cu", "2a", 0, 0, 0], ["Mg", "4d", 0, 0.5, 0.25], ["Ga", "2b", 0, 0, 0.5], ["Se", "8i", 0.2481, 0.2481, 0.3837]], "relaxed_in": "r²SCAN", "starting_structure": "a calculated one, made by putting other elements into a structure from the Materials Project or the Crystallography Open Database and relaxing it with the learned potential PET-OMat"}, "values": {"filled_shells": {"Cu 3d": {"electrons_per_atom": 9.8, "centre_eV": -1.05, "lower_mark_eV": -2.7, "upper_mark_eV": -0.2}, "Ga 4s": {"electrons_per_atom": 1.0, "centre_eV": -7.65, "lower_mark_eV": -13.6, "upper_mark_eV": -5.2}, "Ga 4p": {"electrons_per_atom": 1.7, "centre_eV": null, "lower_mark_eV": null, "upper_mark_eV": -2.2}, "Se 4p": {"electrons_per_atom": 5.0, "centre_eV": -2.92, "lower_mark_eV": -4.8, "upper_mark_eV": -1.1}}, "shares_within_0.3_eV_of_the_valence_band_top_percent": {"Cu 3d": 58, "Se 4p": 38, "the rest": 4}, "shares_within_0.3_eV_of_the_conduction_band_bottom_percent": {"Ga 4s": 21, "Se 4p": 18, "Cu 3d": 3, "Ga 4p": 1, "the rest": 58}, "shares_of_the_highest_filled_state_percent": {"Cu 3d": 49, "Se 4p": 48, "the rest": 3}, "shares_of_the_lowest_empty_state_percent": {"Ga 4s": 21, "Se 4p": 11, "Cu 3d": 2, "the rest": 66}}, "ground_state": {"method": "r²SCAN", "program": "our DFT code", "energy_above_hull_meV_per_atom": 30, "magnetic_order": "none"}, "notes_on_the_results": {"notes": ["Part of Ga 4p lies far down, among the s bands, which pull its lower mark down to −13.0 eV, and can pull its centre too, which comes out at −6.21 eV, so neither is given as a value.", "The rest of the states lies in shells that aren't named, such as most elements' outer s, or in no orbital, as between the atoms. At the conduction-band bottom it is so large that the named shells are a poor description. Most metals' empty p shells aren't projected on, so their neighbours' counts and shares take in part of that weight."]}, "run_times": {"this_property": ["Our DFT code, r²SCAN single point with density of states (8 atoms, 5×5×5 k-mesh, 11×11×11 k-mesh for the density of states): 19 s on 16 vCPUs (AMD EPYC)."]}}